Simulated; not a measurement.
{"formula": "La6PdGe2", "space_group": "P-62m", "property": "orbital make-up of the electronic states", "method": {"name": "r²SCAN, with Löwdin's projections of the states", "program": "our DFT code", "known_error": "In our tests on 61 crystals, our DFT code and VASP agreed within 0.05 eV on a centre and 1 point on a share nine times in ten, but another choice of orbitals often changes a share by 10 to 60% of itself, and typically moves a centre by 0.1 eV, or by 0.3 for an early metal's d and 0.7 for a metal's p."}, "notes": ["Our DFT code projects the states on free atoms' orbitals, made orthogonal by Löwdin's method, and our own script averages over energy, so counts and shares are approximate.", "A shell's centre is the mean energy of the middle 80% of its filled states, over all its element's atoms, and its marks are the means around their 10% and 90% points. Its count includes its share of the bonds, so a formally empty shell has one too.", "Energies are from the Fermi level, and states are counted down to −12 eV, or −17 for La 5d, Ge 4s and Ge 4p. A shell may have gaps between its marks, so its centre is a mean and needn't be a level. Weight in a distant band can pull a mark far out, and the centre too.", "Densities of states are of both spins, and are converged to about 5%, except beside narrow peaks and in dips. Those at the Fermi level are averaged over about 0.1 eV, so beside a steep edge they take in its tail.", "The rest of the states lies in shells that aren't named, such as most elements' outer s, or in no orbital, as between the atoms. Most metals' empty p shells aren't projected on, so their neighbours' counts and shares take in part of that weight.", "The d shell of La is wide enough to take in part of the neighbours' states, so its weight in the filled states and at the Fermi level can be too high.", "The f shell of La is empty in the free atom, so its count is mixed in from other states, and its weight in the filled states and at the Fermi level depends much on the projection."], "caution": "The crystal's structure or ground state is in some doubt; see the notes after the results.", "structure": {"cell": {"a": 8.243, "c": 4.49}, "sites": [["La", "3f", 0.4313, 0, 0], ["La", "3g", 0.7521, 0, 0.5], ["Pd", "1a", 0, 0, 0], ["Ge", "2d", "1/3", "2/3", 0.5]], "relaxed_in": "r²SCAN", "starting_structure": "a calculated one from the Alexandria database"}, "values": {"filled_shells": {"La 5d": {"electrons_per_atom": 2.2, "centre_eV": -1.48, "lower_mark_eV": -4.5, "upper_mark_eV": -0.2}, "La 4f": {"electrons_per_atom": 0.1, "centre_eV": -1.24, "lower_mark_eV": -3.7, "upper_mark_eV": -0.1}, "Pd 4d": {"electrons_per_atom": 9.1, "centre_eV": -3.49, "lower_mark_eV": -3.8, "upper_mark_eV": -3.0}, "Ge 4s": {"electrons_per_atom": 1.4, "centre_eV": -7.95, "lower_mark_eV": -8.2, "upper_mark_eV": -7.5}, "Ge 4p": {"electrons_per_atom": 2.9, "centre_eV": -1.83, "lower_mark_eV": -2.6, "upper_mark_eV": -1.0}}, "states_at_the_fermi_level_per_eV_per_atom": 0.96, "mean_states_per_eV_per_atom_in_ranges_from_the_fermi_level": {"−1.5 to 0 eV": 0.79, "−0.3 to 0 eV": 1.0, "0 to 0.3 eV": 1.24, "0 to 1.5 eV": 1.22}, "shares_at_the_fermi_level_percent": {"La 5d": 73, "La 4f": 8, "Ge 4p": 6, "Pd 4d": 2, "Ge 4s": 1, "the rest": 10}, "states_at_the_fermi_level_per_eV_per_atom_of_its_element": {"La 5d": 1.06, "La 4f": 0.12, "Pd 4d": 0.16, "Ge 4s": 0.022, "Ge 4p": 0.26}}, "ground_state": {"method": "r²SCAN", "program": "our DFT code", "energy_above_hull_meV_per_atom": 47, "magnetic_order": "ferromagnetic", "kind_of_order_is_decided_in_this_method": false}, "notes_on_the_results": {"notes": ["Within 1.5 eV of the Fermi level the density of states, per eV and atom and averaged over about 0.1 eV, is highest (1.99) at the upper end of that range. Within 1.5 eV of the Fermi level it is lowest (0.30) at −1.15 eV.", "The remaining notes are on the crystal's structure and ground state.", "The magnetic order is undecided, since the lowest states are too close to rank with confidence. DFT often gives a metal weak moments that the real one lacks, so this one's may not be real."]}, "run_times": {"this_property": ["Our DFT code, r²SCAN single point with density of states (9 atoms, 200 k-points, 1,215-point k-mesh for the density of states, spin-polarised): 65 s on 16 vCPUs (AMD EPYC)."]}}